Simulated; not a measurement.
{"formula": "ScIn(BO3)2", "space_group": "R-3", "property": "electronic permittivity and Born charges", "method": {"name": "HSE06 perturbation theory, with the ions held, on the structure from r²SCAN", "program": "dft", "known_error": "In our tests of HSE06 on 19 crystals without moments, the electronic permittivity was typically 2% from the measured one, and at worst 35% too low."}, "notes": ["The indices and the reflectance, at normal incidence, hold well below the gap and above the vibrations, and the polarisability is by Clausius and Mossotti's relation. A single permittivity is a mean over directions, and the single index and the reflectance follow from the mean electronic permittivity. The principal indices are listed lowest first, and the birefringence is their spread.", "Tensors have x along a and y in the plane of a and b, and a Born tensor is that of the atom at its site's listed position, with a row for each direction of the field.", "The structure's stability wasn't tested in HSE06.", "The remaining notes are on the crystal's structure and ground state.", "The gap in r²SCAN is typically 20 to 30% too narrow, by our tests."], "structure": {"cell": {"a": 4.804, "c": 15.387}, "sites": [["Sc", "3a", 0, 0, 0], ["In", "3b", 0, 0, 0.5], ["B", "6c", 0, 0, 0.2503], ["O", "18f", 0.0084, 0.2907, 0.7493]], "relaxed_in": "r²SCAN", "starting_structure": "a calculated one, made by putting other elements into a structure from the Materials Project or the Crystallography Open Database and relaxing it with the learned potential PET-OMat"}, "values": {"electronic_permittivity": 3.36, "refractive_index": 1.83, "principal_refractive_indices": [1.772, 1.864, 1.864], "birefringence": 0.092, "reflectance_below_the_gap": 0.087, "electronic_polarisability_Å3_per_formula_unit": 10.8, "electronic_permittivity_tensor": [[3.47, 0, 0], [0, 3.47, 0], [0, 0, 3.14]], "born_charges_e": [{"site": "Sc", "mean": 3.93, "tensor": [[3.91, -0.1, 0], [0.1, 3.91, 0], [0, 0, 3.97]]}, {"site": "In", "mean": 3.54, "tensor": [[3.52, 0.04, 0], [-0.04, 3.52, 0], [0, 0, 3.59]]}, {"site": "B", "mean": 2.26, "tensor": [[2.98, -0.03, 0], [0.03, 2.98, 0], [0, 0, 0.82]]}, {"site": "O", "mean": -2.0, "tensor": [[-1.88, 0.34, 0.39], [0.3, -2.58, 0.34], [0.36, 0.3, -1.53]]}]}, "ground_state": {"method": "r²SCAN", "program": "dft", "energy_above_hull_meV_per_atom": 0, "magnetic_order": "none"}, "run_times": {"this_property": ["HSE06 single point (10 atoms, 25 k-points): 7 s on 16 vCPUs (AMD EPYC).", "HSE06 DFPT permittivity and Born charges with their ground state (10 atoms, 25 k-points, further k-points of its own for the field's response): 14 s on 16 vCPUs (AMD EPYC).", "Together these used 5.6 vCPU-minutes."]}}